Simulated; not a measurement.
{"formula": "Sr3Pd2Ga2", "space_group": "Pbcm", "property": "relaxed structure and formation energy", "method": {"name": "r²SCAN", "program": "dft", "known_error": "On alloys and other crystals with few anions or none in our tests, it missed measured formation enthalpies by 0.05 eV per atom and volumes by 1.5% on average. Its competing phases and elements may have used any of our builds. Put on one zero, their energies agreed within 0.13 meV per atom in nine of ten, but about one magnetic run in fifty ended in another state."}, "notes": ["A learned potential took the relaxation's first steps, and DFT finished it. No distortion of lower symmetry was looked for, except any that an order of spins or orbitals brings, so the crystal may be unstable against one.", "The hull is built from a list of measured and predicted phases of these elements, in the same method. Most of those were relaxed by a learned potential and then loosely by DFT, which in a few left the potential's cell as it was.", "In our tests the cohesive energies of 22 transition metals missed by 0.4 eV per atom on average, and a compound carries its elements' errors in proportion.", "The states at the Fermi level are averaged over about 0.1 eV.", "A label such as Sr1 counts that element's sites, in the structure's order.", "The formation energy is relative to fcc Sr (ferromagnetic in r²SCAN, unlike the real metal; the moments lower that metal by about 8 meV per Sr atom), fcc Pd (ferromagnetic in r²SCAN, unlike the real metal; the moments lower that metal by about 10 meV per Pd atom) and α-Ga.", "Our list of phases has no other structure of this formula, so none was compared."], "values": {"formation_energy_eV_per_atom": -0.646, "energy_above_hull_meV_per_atom": 4, "cohesive_energy_eV_per_atom": 3.4, "band_gap_eV": 0.0, "states_at_fermi_level_per_eV_per_atom": 0.58, "unenhanced_sommerfeld_coefficient_mJ_per_K2_per_mol_of_atoms": 1.37, "density_g_per_cm3": 5.68, "volume_Å3_per_atom": 25.68, "magnetic_order": "none", "dimensions_of_bonding": 3, "is_polar": false, "nearest_neighbours_Å": {"Pd–Ga": 2.64, "Sr–Pd": 3.1, "Sr–Ga": 3.13}, "neighbours": {"Sr1": "5 Ga at 3.13 to 3.56 Å, 4 Pd (2 at 3.30 and 2 at 3.32 Å) and 6 Sr (2 at 3.82, 2 at 3.94 and 2 at 3.95 Å)", "Sr2": "4 Pd at 3.10 to 3.34 Å, 5 Ga at 3.28 to 3.69 Å and 5 Sr at 3.67 to 3.95 Å", "Pd": "3 Ga (1 at 2.64, 1 at 2.65 and 1 at 2.68 Å), 1 Pd at 3.03 Å and 6 Sr at 3.10 to 3.34 Å", "Ga1": "4 Pd (2 at 2.65 and 2 at 2.68 Å) and 8 Sr at 3.42 to 3.69 Å [distorted icosahedron]", "Ga2": "2 Pd at 2.64 Å (119° apart) and 7 Sr at 3.13 to 3.43 Å"}, "lowest_mixture_of_other_formulas": [{"formula": "Sr2Pd2Ga", "space_group": "Fdd2", "share_of_atoms": 0.446, "formation_energy_eV_per_atom": -0.71, "structure_is_by_analogy": true}, {"formula": "Sr3Pd3Ga2", "space_group": "Pnma", "share_of_atoms": 0.286, "formation_energy_eV_per_atom": -0.717, "structure_is_from": "Alexandria"}, {"formula": "Sr8Ga7", "space_group": "P2_13", "share_of_atoms": 0.268, "formation_energy_eV_per_atom": -0.481, "structure_is_from": "the Materials Project"}], "energy_above_that_mixture_meV_per_atom": 4}, "structure": {"cell": {"a": 6.096, "b": 8.301, "c": 14.208}, "sites": [["Sr", "4d", 0.143, 0.2376, 0.25], ["Sr", "8e", 0.3588, 0.6077, 0.5987], ["Pd", "8e", 0.1268, 0.5288, 0.0902], ["Ga", "4c", 0.1155, 0.25, 0], ["Ga", "4d", 0.3329, 0.5878, 0.25]], "relaxed_in": "r²SCAN", "before_relaxation": {"source": "a calculated one from the Alexandria database", "space_group": "Pbcm", "cell": {"a": 6.137, "b": 8.335, "c": 14.343}, "sites": [["Sr", "4d", 0.1404, 0.2393, 0.25], ["Sr", "8e", 0.3594, 0.6072, 0.599], ["Pd", "8e", 0.1279, 0.5295, 0.0909], ["Ga", "4c", 0.1167, 0.25, 0], ["Ga", "4d", 0.3363, 0.5903, 0.25]]}}, "notes_on_the_results": {"notes": ["The relaxed crystal is itself among the listed phases, one built by analogy with a form of Ca₃Pd₂Ga₂.", "No lower state came from starting with parallel or opposed spins."]}, "run_times": {"relaxation_and_ground_state": ["The learned potential PET-MAD, first guess at the structure, which DFT may not use (28 atoms): 12 s on 4 vCPUs (AMD EPYC).", "r²SCAN single point (28 atoms, 18 k-points, spin-polarised): 1.7 min on 4 vCPUs (Intel Xeon).", "r²SCAN single point, 10 runs: from 6 s (28 atoms, 48 k-points, light settings) to 1.9 min (28 atoms, 48 k-points, spin-polarised, light settings) on 16 vCPUs, summing to 7.1 min.", "r²SCAN relaxation (28 atoms, 60 k-points, 5 steps): 39 s on 16 vCPUs (Intel Xeon).", "r²SCAN single point with band energies (28 atoms, 105 k-points, bands at 84 k-points): 28 s on 16 vCPUs (AMD EPYC).", "Together these used 2.3 vCPU-hours."]}}